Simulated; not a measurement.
{"material": "amorphous Hf₆₈Si₃₂ oxynitride with 22% N", "nominal_atomic_percent": {"Hf": 24.27, "N": 14.15, "O": 50.16, "Si": 11.42}, "how_its_cells_were_made": "The learned potential PET-MAD-S 1.6 cooled 6 melts of about 99 atoms (starting temperature 4200 to 4500 K) at 92 to 98 K/ps, with its pressure corrected to DFT's, to 45% of their starting temperature, and then to 300 K in a few ps. VASP, in r²SCAN+rVV10 without spin, then relaxed each glass's atoms and volume at 0 K. Springs kept the hot anions from pairing. So fast a quench leaves more disorder than a real glass has, and the composition may really crystallise or unmix.", "cell": "Number 4 of 6. One cell's values scatter about the glass's.", "atoms_in_the_cell": {"Hf": 24, "N": 14, "O": 49, "Si": 11}, "structure": {"method": "A learned potential's quench, last relaxed in r²SCAN+rVV10 by our DFT code.", "cubic_cell_side_angstrom": 10.848, "positions_angstrom": {"Hf": [[6.52, 4.68, 5.59], [8.46, 4.47, 10.73], [3.46, 4.05, 5.32], [4.01, 10.74, 9.78], [6.7, 2.52, 8.26], [2.84, 0.82, 4.83], [10.44, 7.42, 0.55], [2.47, 0.46, 1.79], [6.91, 10.24, 8.8], [5.45, 7.64, 3.86], [8.78, 10.29, 6.3], [1.83, 6.53, 9.35], [4.32, 7.74, 7.82], [5.99, 3.14, 2.41], [8.84, 1.83, 3.36], [1.2, 9.95, 9.13], [5.78, 10.64, 2.36], [0.67, 4.36, 0.66], [10.73, 9.49, 3.45], [9.75, 4.81, 7.82], [1.81, 6.66, 2.99], [9.71, 1.71, 9.38], [2.26, 2.03, 7.9], [9.15, 6.88, 5.47]], "N": [[1.27, 4.76, 2.6], [9.4, 1.15, 5.23], [8.73, 8.48, 1.21], [6.8, 10.11, 6.71], [8.37, 3.39, 8.96], [1.45, 10.73, 3.48], [9.89, 5.59, 0.8], [0.11, 8.04, 9.4], [5.94, 9.62, 4.09], [10.74, 6.03, 6.47], [8.16, 8.69, 9.26], [7.07, 6.43, 4.38], [6.87, 1.44, 2.91], [4.77, 5.19, 6.51]], "O": [[9.1, 8.14, 7.03], [9.27, 9.05, 4.77], [7.83, 3.98, 3.54], [2.29, 7.17, 7.12], [0.38, 5.13, 9.19], [0.6, 8.19, 2.16], [2.01, 2.28, 1.08], [5.26, 3.8, 8.83], [5.7, 0.96, 9.28], [7.2, 3.49, 0.94], [10.38, 2.84, 7.39], [8.5, 6.01, 9.15], [7.47, 6.03, 1.79], [10.05, 3.05, 0.0], [10.26, 10.07, 7.9], [1.89, 10.43, 0.04], [3.84, 6.08, 8.94], [6.75, 2.88, 6.37], [3.35, 1.95, 9.72], [3.7, 7.06, 3.12], [6.63, 7.07, 10.62], [9.56, 6.14, 3.61], [9.55, 0.05, 10.61], [6.06, 8.29, 1.99], [8.25, 5.32, 6.49], [4.92, 8.18, 5.9], [5.13, 9.31, 8.88], [4.51, 2.97, 1.09], [5.08, 4.02, 4.11], [7.11, 10.55, 0.69], [2.77, 0.04, 8.15], [2.18, 5.61, 4.96], [4.09, 10.55, 5.85], [2.53, 4.32, 10.52], [9.35, 10.81, 2.39], [3.55, 2.24, 6.21], [0.01, 3.45, 4.96], [2.76, 8.52, 9.19], [4.01, 0.8, 3.16], [1.15, 1.29, 6.18], [0.75, 1.25, 9.02], [8.21, 0.85, 8.19], [4.25, 10.57, 0.92], [6.23, 7.05, 8.04], [2.26, 2.75, 4.01], [1.55, 6.55, 0.49], [10.56, 2.61, 2.61], [2.74, 4.05, 7.7], [0.97, 7.77, 4.67]], "Si": [[10.62, 2.14, 5.91], [8.08, 5.61, 3.25], [7.26, 7.57, 1.18], [0.83, 3.43, 3.51], [1.33, 6.67, 5.91], [4.22, 4.73, 8.05], [7.35, 7.18, 9.16], [5.49, 9.77, 5.69], [3.22, 2.96, 0.16], [9.65, 8.6, 8.48], [8.67, 10.19, 0.95]]}}, "density": {"method": "The volume that VASP's r²SCAN+rVV10 gave after the learned potential's quench.", "known_error": "It was 4% from the measured density (root mean square) in 45 oxide glasses and dense films.", "g_per_cm3": 7.25}, "thermal_conductivity": {"method": "Calculated by the harmonic theory of Allen and Feldman, in r²SCAN+rVV10 without spin, by our plane-wave PAW DFT code. That relaxed the cell's atoms again at its volume, to 0.003 eV/Å, and found its force constants by perturbation theory, at 500 eV and Γ. They were interpolated to 4×4×4 wavevectors, with the long-ranged forces of the Born charges. A mode's diffusivity sums its couplings to the others by the heat flux, and we gave that sum's delta function a Gaussian's standard deviation of 1.3 meV, which is four spacings of the lower half of the modes. The modes have Bose–Einstein statistics, and the structure is frozen at every temperature. Anharmonicity, the long free paths of sound waves, any electrons' heat and a film's interfaces are left out.", "known_error": "It usually reads low, and it failed its check on films. For about 55 bulk oxide glasses at room temperature, it gave a median 0.8 of the measured value, and 0.65 to 1.1 for eight in ten. About a quarter of those were measured as diffusivities, which we multiplied by our own heat capacities. For 19 oxide and nitride films the median was 0.8 too, but that range was 0.5 to 1.6, and it predicted the changes between one laboratory's films no better than assuming none. In–Zn and In–Ga–Zn oxides read 0.45 to 0.75, and no oxide of Hf or Zr could be checked. Other temperatures are nearly unchecked, and the cold values can be much lower still, as Si₃N₄'s was at 100 K.", "at_300_k_w_per_m_k": 0.651, "along_x_y_and_z_at_300_k_w_per_m_k": [0.665, 0.618, 0.669], "by_temperature_w_per_m_k": {"100 K": 0.341, "150 K": 0.452, "200 K": 0.536, "250 K": 0.601, "300 K": 0.651, "400 K": 0.718, "500 K": 0.758, "600 K": 0.784}}, "dielectric_response": {"method": "Perturbation theory in r²SCAN+rVV10 by our DFT code, on a shifted 2×2×2 mesh, with the ions' part from the harmonic modes at Γ. One soft mode can dominate that part in a cell.", "known_error": "These weren't themselves checked against measurements. In 356 oxide cells both constants were a median 2% above those of a method in VASP, whose static constant erred by about 25% against measured oxides. That one was 1.6 to 1.8 times too high for five of nine films with much La or Zr, and only 0.4 to 0.6 of the four highest measured constants, those of Nb₂O₅, SrTa₂O₆, LaLuO₃ and a bismuth borate.", "electronic_dielectric_constant": 4.09, "static_dielectric_constant": 14.6, "mean_born_charges_e": {"Hf": 4.74, "N": -2.77, "O": -2.3, "Si": 3.42}}, "run_times": ["r²SCAN+rVV10 relaxation, perturbation theory with a field and Allen–Feldman sums in our DFT code (98 atoms): 656 s on 16 vCPUs (AMD EPYC)."]}